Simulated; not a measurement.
{"formula": "ZrSi2", "space_group": "Cmcm", "property": "the elastic constants, and the bulk, shear and Young's moduli", "method": {"name": "small strains, starting from the crystal as relaxed in PBE+D3", "program": "our DFT code", "run_in": "PBE+D3", "as_run": ["Our DFT code strained the relaxed crystal, in PBE+D3."], "in_general": "The cell is strained slightly along each independent direction, its atoms are relaxed, and the elastic constants are read from the stresses, in the ground state's own method and magnetic order. The moduli are Hill's means for a dense polycrystal at 0 K. They say how a perfect crystal gives at first, and nothing of when it yields or breaks. Our DFT code, VASP or ABINIT gives the forces and stresses, and our own scripts fit the constants to them. Outside our DFT code they also relax the atoms, and they correct VASP's stress for its cutoff."}, "notes": ["Our DFT code strained the relaxed crystal, in PBE+D3."], "structure": {"cell": {"a": 3.665, "b": 14.53, "c": 3.644}, "sites": [["Zr", "4c", 0, 0.1048, 0.25], ["Si", "4c", 0, 0.446, 0.25], ["Si", "4c", 0, 0.7498, 0.25]], "relaxed_in": "PBE+D3", "starting_structure": "a measured one from the Crystallography Open Database"}, "values": {"bulk_modulus_in_GPa": 137, "shear_modulus_in_GPa": 106, "Young's_modulus_in_GPa": 252}, "notes_on_the_results": {"notes": ["Elastic constants in GPa (atoms relaxed under strains of about 2%, x along a and y in the plane of a and b): C₁₁ = 254, C₁₂ = 83.8, C₁₃ = 98.6, C₂₂ = 194, C₂₃ = 70.0, C₃₃ = 300, C₄₄ = 119, C₅₅ = 141, C₆₆ = 121.", "A polycrystal, by Hill's mean: bulk modulus 137 GPa, shear modulus 106 GPa, Young's modulus 252 GPa, Poisson's ratio 0.19."]}, "run_times": {"this_calculation": ["Our DFT code, PBE+D3 relaxation in a fixed cell for the elastic constants, 6 runs (6 atoms, 19×19×19 k-mesh): from 45 s (4 steps) to 2.2 min (5 steps) on 16 vCPUs, summing to 8.7 min."]}}